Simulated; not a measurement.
{"material": "amorphous SiO₂/largely crystalline HfO₂ with an oxide layer of 50% Ga and 50% Sc, at 3.6×10¹⁴ cations/cm²", "family": "thinner and thicker dipole layers between amorphous silica and largely crystalline hafnia", "design": {"dopant": "Sc", "codopant": "Ga", "share": 50, "cations": 4}, "added_cations_1e14_per_cm2": {"Ga": 1.81, "Sc": 1.81}, "method": "Learned potentials made this structure. NEP89 quenched the two films, and PET-MAD relaxed them, and then, with every mass set to 25 u, melted the middle of the stack at 5000 K, held it at 3200 K for 4.5 ps, cooled it to 1400 K in 9 ps and then to 100 K, and relaxed it. r²SCAN at 500 eV (PAW, Γ point, dipole correction) then relaxed it for up to 12 steps, towards 0.12 eV/Å. Atoms tagged 0 stayed where the potentials put them, and those tagged 2 moved as one body. The undoped stacks' and crystalline oxides' values were calculated beforehand in the DFT code, with the same PAW files. A threshold shift is the vacuum step of a blank, which is the same stack with a layer of HfO₂, less this stack's. The blank's layer has as many cations as this one. What HSE06 adds to the blank is taken from a blank with eight. No cell was tested for whether bonds still join the silica to the hafnia.", "check_against_measurements": "At this dose the method failed its check. With La, Al and Y, mean shifts from the blank were 0.165 V off, where predicting no shift gives 0.166, though the three came out in the measured order. From the stack with no layer, which wasn't the check's zero, they were 0.05 V off. The measured values were interpolated or scaled from other doses, and the other elements and quantities are unchecked at this one. No measured shift was compared for Ga. Measured with Sc alone, in other stacks: −0.05 V for a whole film of its oxide, with fixed charge taken out (Adachi et al., ECS Transactions 11(4), 157, 2007).", "limits": "There is no silicon channel, gate metal or fixed charge, and the layer was put at the interface by hand. The potentials have no explicit long-range electrostatics. PET-MAD's energies favour large dipoles more than r²SCAN's do, so it probably exaggerates differences between layers. The slab's free faces can set its gap. The melt's height is fixed by an assumed volume for each oxide, which the added thickness mostly repeats.", "note": "This is one small glass. Its step scatters from glass to glass by 0.6 to 1.2 V, depending on the layer, so only the mean of many is a prediction. A state's shares are as the DFT code divides it among the atoms, and another division would give other shares.", "zero_of_the_shifts": "The blank only adds HfO₂ to HfO₂, which should shift nothing, yet its vacuum step lies 0.21 ± 0.05 V from that of the stack with no layer, for an unknown cause. So the zero of these shifts is unsure by about that much, and those from the blank were mostly more negative than the measured ones. This layer's mean shift is negative from the blank and positive from the stack with no layer, so the calculation doesn't show which way it moves a threshold.", "threshold_shift_of_all_cells_V": {"mean": -0.055, "standard_error": 0.077, "cells": 127, "mean_from_the_stack_with_no_layer": 0.153}, "r2SCAN": {"vacuum_step_hafnia_less_silica_eV": -1.745, "slab_gap_eV": 4.089, "highest_filled_state_shares": {"Si": 0.0, "O": 0.92, "Hf": 0.01, "Sc": 0.04, "Ga": 0.02}, "lowest_empty_state_shares": {"Si": 0.0, "O": 0.39, "Hf": 0.59, "Sc": 0.01, "Ga": 0.0}, "threshold_shift_V": 0.002, "largest_force_left_eV_per_angstrom": 0.078, "dopants": {"Ga": {"effective_coordination_number": 3.89, "oxygen_bond_angstrom": 1.86, "share_of_its_oxygens_on_Si": 0.62, "share_of_its_oxygens_on_Hf": 0.38}, "Sc": {"effective_coordination_number": 4.56, "oxygen_bond_angstrom": 2.061, "share_of_its_oxygens_on_Si": 0.25, "share_of_its_oxygens_on_Hf": 0.62}}, "Si_O_Si_bridges": 43, "oxygens_on_one_Si": 10, "O_O_bonds": 0}, "structure_from_the_learned_potentials": {"cell_angstrom": [10.5, 10.5, 28.0], "elements": "Si O O O O O O Si O Si O O Si O Si Si O O O O O O O Si O Si Si Si O Si O O Si O Si O O O Si Si O O O O O O Si Si O O O O O O Si Si O O O O O Si Si O O O O Si O Si O Si O Hf Hf O Hf Hf Hf O O Hf Hf O O Hf Hf O Hf O O O O O O O Hf O Hf Hf O O O Hf O O O O O O Hf O O Hf O O O Hf O O O Hf O O O Hf O Hf O O O O O O O Hf Hf O Hf Hf O O O O O Sc O O Ga O O Sc O Ga", "tags": "0001010101010001011001101010100111000001011010011110001100101100101111101222212122212212112121222111122122112211111112222221122111212121122121111111111111", "positions_angstrom": [[4.192, 7.309, 6.499], [10.113, 2.678, 7.175], [5.676, 0.878, 5.377], [3.845, 4.949, 12.268], [7.445, 2.252, 6.883], [2.687, 7.702, 10.863], [2.158, 2.069, 6.654], [4.005, 8.353, 11.64], [2.629, 6.923, 6.272], [1.553, 2.401, 12.94], [1.363, 6.406, 8.6], [6.759, 9.951, 16.402], [7.486, 5.762, 8.834], [6.693, 7.176, 8.72], [5.198, 10.013, 6.196], [8.175, 0.312, 10.028], [8.448, 8.192, 6.633], [7.994, 5.187, 10.22], [9.033, 7.966, 12.314], [10.499, 6.681, 6.232], [5.989, 3.708, 5.509], [3.888, 3.288, 10.173], [0.275, 8.319, 10.374], [3.377, 1.341, 7.449], [0.415, 9.571, 12.867], [1.363, 6.176, 6.972], [10.409, 0.178, 13.989], [5.959, 2.256, 6.259], [6.729, 9.11, 12.849], [1.162, 3.162, 7.335], [6.44, 9.789, 7.217], [9.9, 5.498, 14.409], [1.263, 7.011, 10.207], [9.293, 10.427, 11.131], [8.837, 1.728, 7.48], [5.156, 6.067, 6.14], [8.263, 9.516, 9.036], [6.666, 4.734, 7.879], [5.213, 7.354, 9.337], [4.457, 5.847, 13.486], [4.788, 8.552, 5.593], [6.071, 4.069, 11.42], [4.809, 5.847, 9.94], [4.737, 2.256, 7.359], [6.741, 0.407, 10.857], [1.644, 3.34, 8.891], [6.424, 5.077, 6.285], [5.927, 10.391, 12.222], [7.847, 1.65, 18.854], [2.716, 1.868, 13.91], [1.231, 3.996, 13.256], [8.926, 6.031, 8.15], [8.643, 1.626, 9.087], [3.774, 10.405, 6.865], [7.317, 5.053, 11.651], [7.596, 7.787, 13.028], [4.245, 7.67, 8.097], [7.83, 5.786, 5.785], [5.185, 8.392, 10.507], [1.404, 4.589, 6.649], [3.396, 5.969, 14.693], [10.029, 9.059, 11.614], [8.938, 6.659, 6.64], [8.978, 0.225, 6.868], [0.157, 1.646, 13.312], [2.813, 1.052, 8.947], [0.67, 5.862, 11.197], [2.533, 2.419, 9.895], [1.843, 2.163, 11.332], [4.601, 4.533, 10.894], [8.446, 4.472, 12.658], [8.029, 9.513, 7.425], [7.802, 9.581, 18.928], [9.579, 1.504, 22.196], [4.331, 9.337, 21.095], [0.832, 7.898, 22.62], [6.08, 1.502, 22.197], [0.806, 2.738, 17.341], [9.579, 6.753, 22.195], [7.692, 7.369, 14.65], [2.581, 8.221, 20.803], [7.829, 9.34, 21.098], [2.581, 6.75, 22.192], [2.448, 1.425, 16.874], [0.827, 5.458, 22.562], [0.83, 4.087, 21.094], [9.757, 5.479, 18.507], [7.825, 5.46, 22.569], [2.463, 0.12, 18.449], [0.682, 9.486, 18.977], [7.831, 2.652, 22.622], [4.088, 6.48, 17.536], [6.08, 2.973, 20.807], [1.436, 7.224, 15.739], [7.831, 7.902, 22.623], [4.33, 7.899, 22.621], [7.829, 4.09, 21.096], [4.426, 7.396, 12.887], [7.839, 8.252, 16.599], [6.299, 0.336, 18.341], [1.01, 6.652, 18.545], [2.58, 2.97, 20.802], [4.328, 2.649, 22.621], [7.168, 1.018, 15.014], [7.825, 0.211, 22.571], [9.568, 0.251, 20.611], [6.959, 6.562, 12.154], [4.421, 10.218, 18.815], [0.833, 2.649, 22.62], [2.576, 0.246, 20.61], [2.66, 5.36, 18.384], [7.862, 2.972, 15.113], [6.054, 0.993, 13.412], [7.766, 4.953, 14.751], [6.631, 7.366, 17.844], [3.762, 9.589, 15.119], [2.468, 8.962, 17.353], [0.831, 9.337, 21.094], [9.579, 8.225, 20.807], [6.075, 0.25, 20.611], [0.827, 0.208, 22.564], [4.33, 4.088, 21.094], [2.577, 5.496, 20.609], [9.543, 1.714, 16.96], [7.831, 4.504, 18.926], [6.08, 6.75, 22.196], [6.074, 5.499, 20.609], [5.91, 5.613, 18.274], [0.862, 4.125, 18.968], [1.989, 4.37, 16.694], [4.331, 0.208, 22.566], [0.809, 1.458, 18.837], [6.081, 8.223, 20.807], [4.342, 4.337, 18.959], [9.568, 5.5, 20.61], [7.919, 3.048, 17.333], [9.509, 0.342, 18.512], [9.58, 2.974, 20.807], [2.58, 1.501, 22.194], [0.579, 8.187, 17.266], [4.33, 5.457, 22.565], [6.87, 4.843, 16.64], [9.487, 9.432, 16.974], [9.702, 4.169, 17.003], [6.32, 1.822, 16.852], [3.404, 7.87, 15.889], [4.331, 9.924, 12.083], [8.825, 0.118, 14.387], [10.304, 5.084, 12.614], [0.885, 10.437, 15.247], [5.891, 5.261, 14.04], [1.448, 5.35, 15.013], [9.311, 6.926, 17.226], [2.663, 0.509, 15.144]]}, "structure_after_r2SCAN": {"cell_angstrom": [10.5, 10.5, 28.0], "elements": "Si O O O O O O Si O Si O O Si O Si Si O O O O O O O Si O Si Si Si O Si O O Si O Si O O O Si Si O O O O O O Si Si O O O O O O Si Si O O O O O Si Si O O O O Si O Si O Si O Hf Hf O Hf Hf Hf O O Hf Hf O O Hf Hf O Hf O O O O O O O Hf O Hf Hf O O O Hf O O O O O O Hf O O Hf O O O Hf O O O Hf O O O Hf O Hf O O O O O O O Hf Hf O Hf Hf O O O O O Sc O O Ga O O Sc O Ga", "tags": "0001010101010001011001101010100111000001011010011110001100101100101111101222212122212212112121222111122122112211111112222221122111212121122121111111111111", "positions_angstrom": [[4.192, 7.309, 6.499], [10.113, 2.678, 7.175], [5.676, 0.878, 5.377], [3.853, 4.966, 12.212], [7.445, 2.252, 6.883], [2.685, 7.756, 10.83], [2.158, 2.069, 6.654], [3.999, 8.401, 11.598], [2.629, 6.923, 6.272], [1.577, 2.469, 12.859], [1.363, 6.406, 8.6], [6.827, 10.031, 16.188], [7.486, 5.762, 8.834], [6.693, 7.176, 8.72], [5.198, 10.013, 6.196], [8.161, 0.327, 10.002], [8.448, 8.192, 6.633], [8.007, 5.137, 10.184], [9.067, 8.039, 12.246], [10.499, 6.681, 6.232], [5.989, 3.708, 5.509], [3.901, 3.281, 10.14], [0.294, 8.397, 10.288], [3.377, 1.341, 7.449], [0.49, 9.637, 12.758], [1.363, 6.176, 6.972], [10.475, 0.226, 13.892], [5.959, 2.256, 6.259], [6.724, 9.166, 12.764], [1.162, 3.162, 7.335], [6.44, 9.789, 7.217], [9.933, 5.615, 14.259], [1.27, 7.079, 10.158], [9.28, 10.482, 11.111], [8.837, 1.728, 7.48], [5.156, 6.067, 6.14], [8.263, 9.516, 9.036], [6.666, 4.734, 7.879], [5.213, 7.354, 9.337], [4.519, 5.869, 13.395], [4.788, 8.552, 5.593], [6.075, 4.069, 11.381], [4.804, 5.85, 9.915], [4.737, 2.256, 7.359], [6.707, 0.437, 10.769], [1.644, 3.34, 8.891], [6.424, 5.077, 6.285], [5.907, 10.437, 12.135], [7.957, 1.69, 18.625], [2.779, 1.983, 13.796], [1.235, 4.061, 13.124], [8.926, 6.031, 8.15], [8.643, 1.626, 9.087], [3.774, 10.405, 6.865], [7.306, 5.072, 11.607], [7.612, 7.851, 12.915], [4.245, 7.67, 8.097], [7.83, 5.786, 5.785], [5.189, 8.415, 10.482], [1.404, 4.589, 6.649], [3.49, 5.965, 14.621], [10.058, 9.125, 11.54], [8.938, 6.659, 6.64], [8.978, 0.225, 6.868], [0.196, 1.72, 13.277], [2.813, 1.052, 8.947], [0.671, 5.95, 11.15], [2.546, 2.418, 9.868], [1.829, 2.153, 11.276], [4.611, 4.528, 10.85], [8.466, 4.491, 12.575], [8.029, 9.513, 7.425], [7.903, 9.615, 18.648], [9.684, 1.564, 21.93], [4.436, 9.398, 20.83], [0.937, 7.959, 22.354], [6.184, 1.562, 21.931], [0.904, 2.787, 17.083], [9.684, 6.814, 21.929], [7.711, 7.428, 14.527], [2.686, 8.281, 20.537], [7.933, 9.4, 20.833], [2.685, 6.81, 21.926], [2.597, 1.506, 16.669], [0.931, 5.518, 22.296], [0.935, 4.147, 20.828], [9.861, 5.539, 18.246], [7.93, 5.52, 22.303], [2.573, 0.172, 18.197], [0.779, 9.544, 18.717], [7.936, 2.713, 22.357], [4.163, 6.563, 17.327], [6.185, 3.033, 20.541], [1.517, 7.345, 15.441], [7.936, 7.962, 22.357], [4.434, 7.959, 22.355], [7.933, 4.15, 20.831], [4.436, 7.438, 12.839], [7.911, 8.349, 16.459], [6.383, 0.398, 18.101], [1.116, 6.698, 18.245], [2.685, 3.03, 20.536], [4.432, 2.71, 22.355], [7.233, 1.097, 14.828], [7.93, 0.271, 22.305], [9.673, 0.311, 20.346], [7.004, 6.624, 12.021], [4.518, 10.255, 18.576], [0.937, 2.709, 22.354], [2.68, 0.306, 20.344], [2.756, 5.411, 18.126], [7.936, 3.036, 14.938], [6.06, 1.08, 13.277], [7.868, 5.04, 14.627], [6.681, 7.435, 17.656], [3.889, 9.674, 14.922], [2.572, 9.006, 17.122], [0.935, 9.397, 20.829], [9.683, 8.285, 20.542], [6.18, 0.31, 20.345], [0.931, 0.268, 22.298], [4.434, 4.148, 20.828], [2.681, 5.556, 20.344], [9.637, 1.782, 16.723], [7.945, 4.558, 18.691], [6.185, 6.811, 21.93], [6.179, 5.559, 20.343], [5.99, 5.68, 18.064], [0.953, 4.174, 18.709], [2.068, 4.426, 16.451], [4.435, 0.268, 22.301], [0.913, 1.515, 18.578], [6.186, 8.284, 20.542], [4.429, 4.384, 18.705], [9.672, 5.56, 20.344], [8.005, 3.098, 17.125], [9.616, 0.404, 18.253], [9.684, 3.035, 20.542], [2.685, 1.561, 21.928], [0.676, 8.262, 16.999], [4.434, 5.517, 22.3], [6.936, 4.897, 16.458], [9.586, 9.506, 16.727], [9.785, 4.242, 16.744], [6.379, 1.902, 16.663], [3.504, 7.941, 15.652], [4.307, 9.976, 12.017], [8.884, 0.144, 14.241], [10.293, 5.123, 12.494], [0.992, 10.49, 15.124], [5.975, 5.312, 13.885], [1.511, 5.446, 14.817], [9.386, 7.007, 17.014], [2.773, 0.576, 14.96]]}, "run_times": ["melt and quench of 2 cells with the learned potential PET-MAD, 64 runs (154 atoms): 1,962 to 5,348 s each on 4 vCPUs (AMD EPYC, Intel Xeon).", "r²SCAN relaxation, 128 runs (154 atoms): 89 to 797 s each on 16 vCPUs (AMD EPYC, Intel Xeon).", "HSE06 single point, 4 runs (154 atoms): 390 to 873 s each on 16 vCPUs (AMD EPYC, Intel Xeon)."]}